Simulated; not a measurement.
{"title": "Next cycle's ligand exchange, on α-cristobalite SiO₂(101) with 4.9 single silanols per nm²: first AlMe₃ monomer binds at O–H and loses Me as CH₄; then H₂O replaces the grafted group's Me with OH, releasing CH₄ (twice); and in this step AlMe₃ monomer binds at the grafted group's O–H and loses Me as CH₄", "sort": "next cycle's ligand exchange", "process": "Steps of this sort occur in a precursor's half-cycle of atomic layer deposition. These molecules and this surface are one of many combinations that were calculated for comparison, and need not be a working process.", "equation": "Al–O–H* + AlMe₃ → Al–O–AlMe₂* + CH₄", "notation": "A star marks what is bound to the surface. The atoms before a grafted atom count the surface's hydrogens that its ligands have taken, and it may be bonded to more. Me is methyl. AlMe₃ arrives as a monomer. Such compounds can form dimers or chains, and the energies leave out what it takes to part those.", "surface": "α-cristobalite SiO₂(101) with 4.9 single silanols per nm², carrying the product of O–H* + AlMe₃ → O–AlMe₂* + CH₄, and then of O–AlMe₂* + H₂O → O–AlMe(OH)* + CH₄, and then of O–AlMe(OH)* + H₂O → O–Al(OH)₂* + CH₄. As first prepared, its Al atom was bonded to one O and one OH of the face's own", "molecules": ["AlMe₃, trimethylaluminium (TMA)", "H₂O, water", "CH₄, methane"], "series": [{"series": "on α-cristobalite SiO₂(101) with 4.9 single silanols per nm²: first AlMe₃ monomer binds at O–H and loses Me as CH₄; then H₂O replaces the grafted group's Me with OH, releasing CH₄ (twice); and in this step MMe₃ binds at the grafted group's O–H and loses Me as CH₄", "what_changes": "the central atom M", "here": "Al (monomer)"}, {"series": "on α-cristobalite SiO₂(101) with 4.9 single silanols per nm², at a grafted M–OH: AlMe₃ monomer binds at O–H and loses Me as CH₄", "what_changes": "the hydroxide or amide that is grafted beneath", "here": "Al(OH)₂"}], "method": {"slab": "The slab was cut from the bulk crystal, with two sheets of tetrahedra. Its lowest layers are held at the bulk's places, and their cut bonds are capped with H. Its top was annealed with the learned potential PET-MAD-S 1.6, and r²SCAN+rVV10 then chose among several forms. The cell has r²SCAN+rVV10's own lattice constants. For this record DFT relaxed all but the 40 held atoms of the slab's 116 (AlSi₃₂H₁₇O₆₆), in a periodic cell of 12.86 by 12.86 Å at 99° (1.63 nm²) that is 27.5 Å high. Any DFT that went into making the slab beforehand, as for its lattice constants, was done in our DFT code, another plane-wave PAW code.", "dft": "Plane-wave PAW DFT in VASP 6.6.1, with a cutoff of 500 eV, the Γ point alone, Gaussian smearing of 0.01 eV and a dipole correction. Each gas is one molecule in a box, at the same cutoff. The PAW datasets are VASP's Al, C_GW_new, H_GW, O_GW_new and Si, whose projectors are applied in real space on slabs. Structures were converged on r²SCAN+rVV10's own forces, to 0.03 eV/Å unless a doubt says otherwise, by our optimiser, in which a learned potential only chooses the next point. Each energy is then a single point from a fresh start, with its total moment held at a whole number. Where a closed shell on a slab had orbitals that polarise easily, or a narrow gap, a start with opposed moments was tried too, and a triplet if that won, if the gap was narrow or, in r²SCAN+rVV10, if one atom had filled and empty levels close together. A molecule with a small gap was tried at other total moments. Other methods began from r²SCAN+rVV10's moments, and on a slab kept an open shell's total. The lowest state is given, and that search can miss a lower one. The values in HSE06-D3(BJ), rev-vdW-DF2 and RPBE are such single points on r²SCAN+rVV10's structures, and not those methods' own minima or saddles. RPBE has no dispersion term, so can put a state that dispersion binds, as it does a large adsorbed molecule, far too high. Short launches in RPBE start each run, seed its spins, and print the charges of r²SCAN+rVV10's orbitals, which they then hold still. Their energies and forces, of which VASP can warn, aren't used.", "search": "Paths were searched with the potential PET-MAD (PET-MAD-S 1.6, learned from r²SCAN without spin), with D3(BJ) added. From 6 choices of reacting atoms it relaxed 208 poses with the bonds half made, tried to climb from 32 of them to saddles, and drove the bonds from 20 other starts, and found 46 paths, repeats included. The choices were of these sorts: at an OH bonded to one Al, with that group's own hydrogen; at an OH bonded to one Al, with the proton of a neighbour, an OH bonded to one Al. A second learned potential made 174 further searches for saddles and relaxed 200 poses of the adsorbed gas. 6 of the lowest paths were then tried in DFT. The record gives one that runs downhill from the gas if there is one, and otherwise the lowest, preferring those without side reactions. Each saddle has a negative curvature in DFT, and was followed down on both sides. A lower path, or another reaction altogether, may exist. Any barrier between the gas and the path's start wasn't searched for in DFT.", "zero_point_terms": "They are harmonic, from the vibrations of 18 atoms at and around the reacting bonds, with all the others held. Each is for r²SCAN+rVV10's own states, and needn't suit a method whose value is between others. DFT's are from central differences of 0.03 Å, which soften the turning of an X–H, so that a free H₂'s or HF's reads up to about 200i cm⁻¹. "}, "known_errors": ["This sort of step missed our check against measurements. Against 4 measured apparent activation energies, of silanes with silica's OH and of water with Al–CH₃, with zero-point terms added, r²SCAN+rVV10 was off by 0.27 eV on average (31% of their mean size), and too low in 2. On the same structures the error was 0.26 eV (30%) in HSE06-D3(BJ), 0.28 eV (33%) in rev-vdW-DF2, 0.48 eV (56%) in RPBE. Of 5 differences over 0.3 eV between those cases, r²SCAN+rVV10 had the right sign in 3, and was off by 0.45 eV (55%) on average. One reference was measured in supercritical CO₂, and one is our slope through two measured rates. No barrier of a metal precursor, or on a nitride, was checked. As a rough test of energies, one molecule's ligand exchanges in r²SCAN+rVV10 released this share of a whole cycle's measured heat, which includes the film's condensation: 72% for Al₂O₃. These checks, and any counts of repeated searches, are from calculations in our DFT code, another code. On our DFT code's structures for 81 cases, VASP's barriers and energies differed from that code's by a mean 0.016 eV in r²SCAN+rVV10 (1.4% of their mean size), by 0.009 eV or less in HSE06-D3(BJ) and RPBE (under 1%), and by 0.031 eV in rev-vdW-DF2 (3%). In the 38 quickest of 64 cases that were repeated whole, r²SCAN+rVV10's values differed by a median 0.013 eV (1%). But three of those searches ended with another path or site, and had values up to fourfold, or 1.5 eV, apart.", "In 97 random steps of this kind, searched with one potential, a second search with twice the tries found a path more than 0.1 eV lower, or one with no barrier, in 16, where barriers averaged 0.9 eV. Three slower ones hadn't ended, and neither search can find a mechanism that wasn't among its routes.", "In our DFT code, a finer k-mesh moved barriers and reaction energies by under 0.01 eV on average (under 1%), and by 0.17 eV at most.", "Energies are electronic ones, extrapolated to no smearing, with no zero-point, thermal or entropy terms and no spin–orbit coupling. They hold for this slab and coverage, and the slab's size wasn't varied for this case."], "doubts": ["Some of these results are doubtful; see the notes after them."], "reacting_bonds": {"site_and_mechanism": "at an OH bonded to one Al, with the proton of a neighbour, an OH bonded to one Al", "bonds_to_form": ["H116–C118", "Al117–O111"], "bonds_to_break": ["O114–H116", "Al117–C118"], "pairs_that_the_search_drew_together": ["H113–O114"], "bonds_free_to_break_or_stay": ["O111–H113"]}, "outcome": "One saddle was found on the path.", "values": [{"quantity": "barrier", "definition": "The energy of the saddle less that of the adsorbed complex. The path itself starts 0.28 eV above the latter, and no barrier between those two was calculated.", "eV": {"r²SCAN+rVV10": 0.39, "HSE06-D3(BJ)": 0.46, "rev-vdW-DF2": 0.33, "RPBE": 0.2}, "agreement": "The slab's 3 methods with dispersion span 0.13 eV, or 33% of r²SCAN+rVV10's value.", "zero_point_term_to_add_eV": {"r²SCAN+rVV10": -0.11}}, {"quantity": "saddle's energy from the gas"}, {"quantity": "reverse barrier", "definition": "The energy of the saddle less that of the path's end.", "eV": {"r²SCAN+rVV10": 0.54, "HSE06-D3(BJ)": 0.58, "rev-vdW-DF2": 0.57, "RPBE": 0.67}, "agreement": "The slab's 3 methods with dispersion span 0.04 eV, or 7% of r²SCAN+rVV10's value.", "zero_point_term_to_add_eV": {"r²SCAN+rVV10": -0.09}}, {"quantity": "adsorption energy"}, {"quantity": "reaction energy"}, {"quantity": "reaction energy to the lowest product found"}, {"quantity": "reaction energy before anything leaves"}, {"quantity": "desorption energy of what leaves", "definition": "The energy of the products apart less that of the path's end. It includes the surface's relaxation afterwards, and no barrier to it was searched for.", "eV": {"r²SCAN+rVV10": 0.26, "HSE06-D3(BJ)": 0.23, "rev-vdW-DF2": 0.18, "RPBE": -0.07}, "agreement": "The slab's 3 methods with dispersion agree on the sign, and span 0.08 eV, or 31% of r²SCAN+rVV10's value. RPBE, without dispersion, has the opposite sign to r²SCAN+rVV10.", "zero_point_term_to_add_eV": {"r²SCAN+rVV10": -0.04}}], "rate_constants": {"about": "log₁₀ of rates in s⁻¹ over one saddle at one site, by harmonic transition-state theory. Each takes its method's energies, and r²SCAN+rVV10's quantum vibrations of the atoms that the zero-point terms cover, with those under 50 cm⁻¹ raised to that. The spread is that of the methods with dispersion. It isn't the whole error, since tunnelling, other paths, anharmonic motion and the other atoms' entropy are left out. None is given where a barrier is too low for the theory, or from a molecule that the method binds by under 3kT. They haven't been checked against measurements, and aren't rates of growth or etching.", "tables": [{"of": "From the adsorbed complex over the saddle. The molecule can desorb instead, so this doesn't rank gases by how readily they react.", "rates": [{"celsius": 100, "log10_per_second": {"r²SCAN+rVV10": 9.5, "HSE06-D3(BJ)": 8.5, "rev-vdW-DF2": 10.2, "RPBE": null}, "spread_in_decades": 1.7}, {"celsius": 200, "log10_per_second": {"r²SCAN+rVV10": 10.3, "HSE06-D3(BJ)": 9.5, "rev-vdW-DF2": 10.9, "RPBE": null}, "spread_in_decades": 1.4}, {"celsius": 300, "log10_per_second": {"r²SCAN+rVV10": 10.8, "HSE06-D3(BJ)": 10.2, "rev-vdW-DF2": 11.3, "RPBE": null}, "spread_in_decades": 1.1}, {"celsius": 400, "log10_per_second": {"r²SCAN+rVV10": 11.2, "HSE06-D3(BJ)": 10.7, "rev-vdW-DF2": 11.7, "RPBE": null}, "spread_in_decades": 1.0}]}, {"of": "Backwards from the path's end over the saddle. The molecule can desorb instead, so this doesn't rank gases by how readily they react.", "rates": [{"celsius": 100, "log10_per_second": {"r²SCAN+rVV10": 5.0, "HSE06-D3(BJ)": 4.5, "rev-vdW-DF2": 4.7, "RPBE": null}, "spread_in_decades": 0.5}, {"celsius": 200, "log10_per_second": {"r²SCAN+rVV10": 6.2, "HSE06-D3(BJ)": 5.8, "rev-vdW-DF2": 5.9, "RPBE": null}, "spread_in_decades": 0.4}, {"celsius": 300, "log10_per_second": {"r²SCAN+rVV10": 7.0, "HSE06-D3(BJ)": 6.6, "rev-vdW-DF2": null, "RPBE": null}}, {"celsius": 400, "log10_per_second": {"r²SCAN+rVV10": 7.5, "HSE06-D3(BJ)": 7.2, "rev-vdW-DF2": null, "RPBE": null}}]}]}, "notes": ["In the search for the lowest product the protons around the graft could move. So its bridging O usually keeps an H, with a neighbouring group having lost one instead, and the graft can gain a further bond to the surface. The equation shows neither.", "HSE06-D3(BJ)'s exact exchange is on VASP's coarser grid (PRECFOCK = Fast). "], "states": {"about": "All of these are r²SCAN+rVV10's, unless a key names another method. An atom's number is its place in the cell, and a bonded neighbour is any atom within about 1.3 times the sum of the covalent radii, which at a saddle can be a mere contact. Energies count from the surface before the step, with any arriving gas far away. An imaginary wavenumber is from DFT's curvature along a direction that the optimiser's model gave, so its size is roughly a lower limit. Stiff vibrations are the harmonic ones above 1300 cm⁻¹, of the atoms around the reacting bonds alone. A slab's gap and edges are those of the whole thin slab at its k-points, surface states and underside included, so they aren't the material's own. Where a molecule has no bound empty level, its LUMO is a state of its box. The dipole is the whole cell's, and is positive where its positive end is on top. Bader's charges are from VASP's smooth valence density, in basins that critic2 found, and in tests lay up to 0.23 e from those of our DFT code (about 6% of Si's, and 10% of H's). ", "in_order": [{"state": "the surface before the step", "is": "a minimum", "lengths_Å": {"O114–H116": 0.97, "H113–O114": 3.61, "O111–H113": 0.96}, "stiff_vibrations_per_cm": [3779, 3870], "bonded_neighbours_Å": {"O111": "H113 0.96, Al110 1.72", "H113": "O111 0.96", "O114": "H116 0.97, H115 1.00, Al110 1.90", "H116": "O114 0.97"}, "bader_charges_e": {"O111": -1.45, "H113": 0.64, "O114": -1.38, "H116": 0.71}, "gap_eV": {"r²SCAN+rVV10": 6.21, "HSE06-D3(BJ)": 7.18}, "band_edges_from_the_vacuum_eV": {"r²SCAN+rVV10": {"highest_filled": -7.58, "lowest_empty": -1.37}, "HSE06-D3(BJ)": {"highest_filled": -8.5, "lowest_empty": -1.32}}, "dipole_e_Å": 0.27}, {"state": "the arriving gas", "is": "a molecule of AlC₃H₉", "lengths_Å": {"Al117–C118": 1.95}, "bonded_neighbours_Å": {"Al117": "C122 1.95, C118 1.95, C126 1.95", "C118": "H121 1.09, H120 1.10, H119 1.10, Al117 1.95"}, "bader_charges_e": {"Al117": 2.25, "C118": -0.64}, "homo_lumo_gap_eV": {"r²SCAN+rVV10": 5.73, "HSE06-D3(BJ)": 6.39}}, {"state": "the adsorbed complex", "is": "a minimum off the path, the lowest that was found with the gas whole, which may lie at another site", "energy_eV": -1.63, "lengths_Å": {"Al117–C118": 2.0, "Al117–O111": 1.92, "Al117–Al110": 3.22}, "bonded_neighbours_Å": {"Al110": "O98 1.72, O103 1.72, O111 1.76, O114 1.85", "O111": "H113 0.96, Al110 1.76, Al117 1.92", "Al117": "O111 1.92, C122 1.97, C126 1.99, C118 2.00", "C118": "H119 1.10, H120 1.10, H121 1.10, Al117 2.00"}, "bader_charges_e": {"Al110": 2.49, "O111": -1.52, "Al117": 2.32, "C118": -0.69, "sum over the atoms from the gas": 0.04}, "gap_eV": {"r²SCAN+rVV10": 4.57, "HSE06-D3(BJ)": 5.32}, "dipole_e_Å": -0.02}, {"state": "the path's start", "is": "a minimum", "energy_eV": -1.35, "lengths_Å": {"H116–C118": 1.94, "Al117–O111": 1.93, "O114–H116": 0.99, "Al117–C118": 2.02, "H113–O114": 3.43, "O111–H113": 0.96}}, {"state": "the saddle", "is": "a saddle", "energy_eV": -1.24, "lengths_Å": {"H116–C118": 1.44, "Al117–O111": 1.88, "O114–H116": 1.2, "Al117–C118": 2.11, "H113–O114": 3.42, "O111–H113": 0.96}, "angles_deg": {"O114–H116–C118": 171, "Al117–C118–H116": 74, "C118–Al117–O111": 106, "H113–O111–Al117": 116}, "imaginary_wavenumber_per_cm": 772, "bonded_neighbours_Å": {"O111": "H113 0.96, Al110 1.80, Al117 1.88", "H113": "O111 0.96", "O114": "H115 0.98, H116 1.20, Al110 1.77", "H116": "O114 1.20", "Al117": "O111 1.88, C122 1.95, C126 1.96, C118 2.11", "C118": "H120 1.09, H121 1.10, H119 1.10, Al117 2.11"}, "bader_charges_e": {"O111": -1.52, "H113": 0.69, "O114": -1.42, "H116": 0.51, "Al117": 2.33, "C118": -0.63}, "gap_eV": {"r²SCAN+rVV10": 4.98, "HSE06-D3(BJ)": 5.74}, "dipole_e_Å": 0.17}, {"state": "the path's end", "is": "a minimum", "energy_eV": -1.78, "lengths_Å": {"H116–C118": 1.1, "Al117–O111": 1.79, "O114–H116": 2.2, "Al117–C118": 2.65, "H113–O114": 3.4, "O111–H113": 0.96}, "bonded_neighbours_Å": {"O111": "H113 0.96, Al117 1.79, Al110 1.86", "H113": "O111 0.96", "O114": "H115 0.96, Al110 1.71", "H116": "C118 1.10", "Al117": "O111 1.79, C122 1.93, C126 1.94", "C118": "H120 1.09, H121 1.09, H119 1.09, H116 1.10"}, "bader_charges_e": {"O111": -1.53, "H113": 0.69, "O114": -1.49, "H116": 0.09, "Al117": 2.31, "C118": -0.21}, "gap_eV": {"r²SCAN+rVV10": 5.67, "HSE06-D3(BJ)": 6.53}, "dipole_e_Å": 0.87}, {"state": "the surface after the step", "is": "a minimum", "lengths_Å": {"Al117–O111": 1.78, "H113–O114": 3.38, "O111–H113": 0.96}, "bonded_neighbours_Å": {"O111": "H113 0.96, Al117 1.78, Al110 1.87", "H113": "O111 0.96", "O114": "H115 0.96, Al110 1.71", "Al117": "O111 1.78, C122 1.92, C126 1.93"}, "bader_charges_e": {"O111": -1.54, "H113": 0.7, "O114": -1.54, "Al117": 2.29}, "gap_eV": {"r²SCAN+rVV10": 5.46, "HSE06-D3(BJ)": 6.36}, "band_edges_from_the_vacuum_eV": {"r²SCAN+rVV10": {"highest_filled": -6.58, "lowest_empty": -1.12}, "HSE06-D3(BJ)": {"highest_filled": -7.51, "lowest_empty": -1.15}}, "dipole_e_Å": 0.68}, {"state": "the leaving gas", "is": "a molecule of CH₄", "lengths_Å": {"H116–C118": 1.09}, "bonded_neighbours_Å": {"H116": "C118 1.09", "C118": "H119 1.09, H120 1.09, H116 1.09, H121 1.09"}, "bader_charges_e": {"H116": 0.0, "C118": 0.0}, "homo_lumo_gap_eV": {"r²SCAN+rVV10": 9.68, "HSE06-D3(BJ)": 10.15}}]}, "structures": {"about": "Positions in Å of the reacting groups and the atoms that hold them, with the vacuum along +z. The slab is periodic in its plane, so two bonded atoms may be printed a cell apart. The minima and saddles are r²SCAN+rVV10's.", "the path's start": "Al110 3.09 11.08 14.80; O111 2.75 11.63 16.44; H113 3.34 12.25 16.88; O114 3.31 9.30 15.12; H115 4.07 8.78 14.71; H116 3.13 9.01 16.05; Al117 1.73 10.53 17.66; C118 2.89 8.90 17.97; H119 2.49 8.58 18.95; H120 3.95 9.10 18.16; H121 2.82 7.97 17.39; C122 0.13 10.12 16.59; H123 0.34 9.54 15.68; H124 -0.41 11.02 16.27; H125 -0.58 9.52 17.17; C126 1.67 11.68 19.25; H127 1.11 11.21 20.07; H128 2.66 11.91 19.65; H129 1.17 12.63 19.05", "the saddle": "Al110 3.11 11.05 14.78; O111 2.76 11.67 16.43; H113 3.26 12.41 16.78; O114 3.28 9.35 15.26; H115 3.97 8.79 14.84; H116 3.22 9.18 16.44; Al117 2.03 10.51 17.72; C118 3.36 8.88 17.85; H119 2.75 8.67 18.74; H120 4.33 9.24 18.20; H121 3.51 7.88 17.44; C122 0.33 9.90 16.98; H123 0.43 9.50 15.96; H124 -0.42 10.70 16.93; H125 -0.11 9.10 17.59; C126 2.23 11.48 19.41; H127 1.85 10.90 20.26; H128 3.27 11.72 19.65; H129 1.68 12.42 19.40", "the path's end": "Al110 3.10 11.05 14.79; O111 2.70 12.15 16.23; H113 3.37 12.81 16.42; O114 3.15 9.53 15.57; H115 3.70 8.83 15.19; H116 2.69 9.87 17.69; Al117 1.40 11.79 17.42; C118 2.60 9.87 18.79; H119 1.59 10.06 19.16; H120 3.31 10.55 19.26; H121 2.84 8.84 19.07; C122 -0.03 10.76 16.65; H123 0.37 9.92 16.07; H124 -0.64 11.36 15.97; H125 -0.70 10.35 17.41; C126 1.46 13.04 18.90; H127 0.84 12.72 19.74; H128 2.48 13.20 19.29; H129 1.09 14.02 18.59"}, "notes_on_the_results": {"doubts": ["The search met a form of the surface 0.39 eV below the one that it began from, and energies count from the lower. A state that doesn't share that form may be too high by about as much.", "One of the potential's lowest adsorbed complexes reacted as DFT relaxed it, by this step or another, so there may be a way with no barrier, or a deeper well before the saddle."]}, "run_times": ["search for the lowest product with the learned potential PET-MAD and D3(BJ), 4 runs (121 to 129 atoms): 518 to 1,012 s each on 16 vCPUs (AMD EPYC).", "first guesses at the step's saddles with the learned potential PET-MAD and D3(BJ), 4 runs (121 to 129 atoms): 434 to 790 s each on 16 vCPUs (AMD EPYC).", "relaxations with a learned potential, and not DFT, 5 runs (116 to 129 atoms): 25 to 61 s each on one shared H100.", "checks of the proposed structures with the learned potential PET-MAD and D3(BJ), 5 runs (121 to 129 atoms): 47 to 580 s each on 8 vCPUs (AMD EPYC, Intel Xeon).", "r²SCAN+rVV10 relaxation in VASP, with the learned potential PET-MAD choosing the steps (112 atoms): 765 s on 16 vCPUs (AMD EPYC).", "r²SCAN+rVV10 single point in VASP, after a rough start in RPBE, 33 runs (112 to 129 atoms): 222 to 1,022 s each on 32 vCPUs (AMD EPYC, Intel Xeon).", "r²SCAN+rVV10 relaxation of a molecule in VASP, with the learned potential PET-MAD choosing the steps, 4 runs (3 to 13 atoms): 92 to 1,055 s each on 8 vCPUs (AMD EPYC, Intel Xeon).", "r²SCAN+rVV10 single point of a molecule in VASP, after a rough start in RPBE, 4 runs (3 to 13 atoms): 86 to 161 s each on 8 vCPUs (AMD EPYC, Intel Xeon).", "r²SCAN+rVV10 relaxation in VASP, with the learned potential PET-MAD choosing the steps, 29 runs (116 to 129 atoms): 248 to 2,401 s each on 32 vCPUs (AMD EPYC, Intel Xeon).", "search for the step's paths with the learned potential PET-MAD and D3(BJ) (129 atoms): 5,022 s on 16 vCPUs (AMD EPYC).", "searches for saddles and their ends with a learned potential, and not DFT, 3 runs (129 atoms): 23 to 114 s each on one shared H100.", "turning groups about their bonds, with no energies: 4 s on 4 vCPUs (AMD EPYC).", "r²SCAN+rVV10 search for saddles and their ends in VASP, with the learned potential PET-MAD choosing the steps (129 atoms): 10,253 s on 32 vCPUs (AMD EPYC).", "relaxations with the learned potential PET-MAD and D3(BJ), 2 runs (124 atoms): 65 to 202 s each on 16 vCPUs (AMD EPYC, Intel Xeon).", "rev-vdW-DF2 single point in VASP, after a rough start in RPBE, 6 runs (116 to 129 atoms): 169 to 354 s each on 16 vCPUs (AMD EPYC, Intel Xeon).", "RPBE single point in VASP, after a rough start in RPBE, 6 runs (116 to 129 atoms): 148 to 277 s each on 16 vCPUs (AMD EPYC, Intel Xeon).", "HSE06-D3(BJ) single point in VASP, after a rough start in RPBE, 6 runs (116 to 129 atoms): 441 to 581 s each on 32 vCPUs (AMD EPYC, Intel Xeon).", "rev-vdW-DF2 single point of a molecule in VASP, after a rough start in RPBE, 2 runs (5 to 13 atoms): 30 to 67 s each on 8 vCPUs (AMD EPYC).", "RPBE single point of a molecule in VASP, after a rough start in RPBE, 2 runs (5 to 13 atoms): 17 to 40 s each on 8 vCPUs (AMD EPYC).", "HSE06-D3(BJ) single point of a molecule in VASP, after a rough start in RPBE, 2 runs (5 to 13 atoms): 24 to 89 s each on 8 vCPUs (AMD EPYC).", "r²SCAN+rVV10 force constants by finite differences in VASP, 5 runs (116 to 129 atoms): 2,770 to 11,795 s each on 32 vCPUs (AMD EPYC, Intel Xeon).", "r²SCAN+rVV10 force constants by finite differences in VASP, 2 runs (5 to 13 atoms): 524 to 3,906 s each on 8 vCPUs (AMD EPYC)."]}